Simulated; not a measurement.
{"formula": "Ba3AsI2", "space_group": "C2/m", "property": "orbital make-up of the electronic states", "method": {"name": "r²SCAN+rVV10, with Löwdin's projections of the states", "program": "our DFT code", "known_error": "In our tests on 61 crystals, our DFT code and VASP agreed within 0.05 eV on a centre and 1 point on a share nine times in ten, but another choice of orbitals often changes a share by 10 to 60% of itself, and typically moves a centre by 0.1 eV, or by 0.3 for an early metal's d and 0.7 for a metal's p."}, "notes": ["Our DFT code projects the states on free atoms' orbitals, made orthogonal by Löwdin's method, and our own script averages over energy, so counts and shares are approximate.", "A shell's centre is the mean energy of the middle 80% of its filled states, over all its element's atoms, and its marks are the means around their 10% and 90% points. Its count includes its share of the bonds, so a formally empty shell has one too.", "Energies are from the Fermi level, and states are counted down to −17 eV. A shell may have gaps between its marks, so its centre is a mean and needn't be a level. Weight in a distant band can pull a mark far out, and the centre too.", "Densities of states are of both spins, and are converged to about 5%, except beside narrow peaks and in dips. Those at the Fermi level are averaged over about 0.1 eV, so beside a steep edge they take in its tail.", "The rest of the states lies in shells that aren't named, such as most elements' outer s, or in no orbital, as between the atoms. Most metals' empty p shells aren't projected on, so their neighbours' counts and shares take in part of that weight.", "The empty d shell of Ba is projected on for the shares, and not for the counts.", "The d shell of Ba is wide enough to take in part of the neighbours' states, so its weight at the Fermi level can be too high.", "These states are calculated without spin–orbit coupling, which would split Ba 5p and I 5p."], "structure": {"cell": {"a": 8.41, "b": 14.501, "c": 8.515, "beta": 109.04}, "sites": [["Ba", "4i", 0.2851, 0, 0.783], ["Ba", "8j", 0.2464, 0.321, 0.7767], ["As", "4g", 0, 0.3322, 0], ["I", "2a", 0, 0, 0], ["I", "2d", 0, 0.5, 0.5], ["I", "4h", 0, 0.157, 0.5]], "relaxed_in": "r²SCAN+rVV10", "starting_structure": "a calculated one from the Alexandria database"}, "values": {"filled_shells": {"Ba 5p": {"electrons_per_atom": 6.0, "centre_eV": -14.85, "lower_mark_eV": -15.3, "upper_mark_eV": -14.5}, "As 4s": {"electrons_per_atom": 1.8, "centre_eV": -10.16, "lower_mark_eV": -11.4, "upper_mark_eV": -10.1}, "As 4p": {"electrons_per_atom": 5.0, "centre_eV": -2.25, "lower_mark_eV": -2.8, "upper_mark_eV": -2.0}, "I 5p": {"electrons_per_atom": 5.7, "centre_eV": -5.54, "lower_mark_eV": -6.0, "upper_mark_eV": -5.2}}, "states_at_the_fermi_level_per_eV_per_atom": 0.4, "mean_states_per_eV_per_atom_in_ranges_from_the_fermi_level": {"−1.5 to 0 eV": 0.11, "−0.3 to 0 eV": 0.33, "0 to 0.3 eV": 0.5, "0 to 1.5 eV": 0.73}, "shares_at_the_fermi_level_percent": {"Ba 5d": 88, "I 5p": 2, "As 4p": 2, "the rest": 7}, "states_at_the_fermi_level_per_eV_per_atom_of_its_element": {"Ba 5d": 0.7, "As 4s": 0.001, "As 4p": 0.058, "I 5p": 0.029}}, "ground_state": {"method": "r²SCAN+rVV10", "program": "our DFT code", "energy_above_hull_meV_per_atom": 0, "magnetic_order": "none"}, "notes_on_the_results": {"notes": ["Within 1.5 eV of the Fermi level the density of states, per eV and atom and averaged over about 0.1 eV, is highest (0.99) at the upper end of that range. Unaveraged, it is under 0.002, as in a gap or a very light band, from about −1.94 to −0.74 eV."]}, "run_times": {"this_property": ["Our DFT code, r²SCAN+rVV10 single point with density of states, 2 runs (12 atoms, 5×5×5 k-mesh, 800-point k-mesh for the density of states): 1.8 to 4.0 min each on 16 vCPUs (Intel Xeon).", "Of these, the runs added for the analysis of the shells (methods run: r²SCAN+rVV10) used 28 vCPU-minutes.", "Of these, the runs added for the analysis of the Fermi level (methods run: r²SCAN+rVV10) used 64 vCPU-minutes.", "A calculation may also rest on runs that weren't added for it."]}}